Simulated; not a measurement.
{"formula": "Hf2ZrNi4Bi2Sb2", "space_group": "I-42m", "property": "electric field gradients and quadrupole couplings", "method": {"name": "r²SCAN", "program": "our DFT code", "known_error": "In our tests on 74 crystals, 83 quadrupole couplings of various elements lay typically 10% from the measured ones, and within 25% four times in five, though small ones can be far off."}, "notes": ["The gradients are for atoms at rest. Vzz is the tensor's principal value of largest size. A coupling is the size of eQVzz/h, for the isotope's tabulated quadrupole moment Q (Stone, IAEA, INDC(NDS)-0833, 2021, and for Bi arXiv:2503.19488). The gradients are calculated with harder PAW data than usual, which can change the gradients at elements other than Bi by about a tenth.", "Spin–orbit coupling is left out, which can move the gradients at and beside Hf, Bi and Sb. In our tests it moved some heavy elements' by next to nothing, and Bi's in Bi₂Se₃ by over half.", "The gradient at Ni is less sure than the known error says. In our repeats of gradients over 0.3 × 10²¹ V/m² that passed our other checks, our DFT code's and VASP's sizes differed by over a quarter at 17 of 48 sites of Ni and 12 of 44 of Ir, against 4% of all others."], "caution": "The crystal's structure or ground state is in some doubt; see the notes after the results.", "structure": {"cell": {"a": 6.141, "c": 11.959}, "sites": [["Hf", "4d", 0, 0.5, 0.25], ["Zr", "2a", 0, 0, 0], ["Ni", "8i", 0.2365, 0.2365, 0.1266], ["Bi", "4e", 0, 0, 0.2692], ["Sb", "4c", 0, 0.5, 0]], "relaxed_in": "r²SCAN", "starting_structure": "a calculated one from the Open Quantum Materials Database"}, "values": {"sites": {"Hf": {"Vzz_1e21_V_per_m2": -4.41, "asymmetry": 0.0, "isotope": "177Hf", "quadrupole_coupling_size_MHz": 360, "highest_NQR_line_MHz": 77.1}, "Zr": {"Vzz_1e21_V_per_m2": -0.38, "asymmetry": 0.0, "isotope": "91Zr", "quadrupole_coupling_size_MHz": 1.6, "highest_NQR_line_MHz": 0.479}, "Ni": {"Vzz_1e21_V_per_m2": -2.73, "asymmetry": 0.63, "isotope": "61Ni", "quadrupole_coupling_size_MHz": 10.7, "highest_NQR_line_MHz": 5.69}, "Bi": {"Vzz_1e21_V_per_m2": -23.5, "asymmetry": 0.09, "Vzz_axis": "at right angles to c", "isotope": "209Bi", "quadrupole_coupling_size_MHz": 240, "highest_NQR_line_MHz": 40.0}, "Sb": {"Vzz_1e21_V_per_m2": 6.67, "asymmetry": 0.02, "isotope": "121Sb", "quadrupole_coupling_size_MHz": 87.6, "highest_NQR_line_MHz": 26.3}}}, "ground_state": {"method": "r²SCAN", "program": "our DFT code", "energy_above_hull_meV_per_atom": 17, "magnetic_order": "none"}, "notes_on_the_results": {"notes": ["Among the atoms of Bi, Vzz lies along 2 different directions.", "By Löwdin's projections, Bi's p orbital along the axis of Vzz holds 1.28 electrons, and the two across it 1.19 each on average. These counts move charge from anions to cations, so they compare only between sites with like neighbours, and to about 0.03 electron. In our tests an imbalance of under 0.2 electron followed the gradient poorly.", "The remaining notes are on the crystal's structure and ground state.", "Without spin–orbit coupling, a narrow gap in r²SCAN of a compound of Sb, Te, Hg or Tl can be too wide as well as too narrow."]}, "run_times": {"this_property": ["Our DFT code, r²SCAN single point with electric field gradients (11 atoms, 200 k-points, 800 eV cutoff): 82 s on 4 vCPUs (AMD EPYC).", "Our DFT code, r²SCAN single point (11 atoms, 200 k-points): 39 s on 4 vCPUs (AMD EPYC).", "Together these used 8.1 vCPU-minutes."]}}